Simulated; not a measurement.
{"formula": "BaBr2·2H2O", "space_group": "C2/c", "property": "lattice thermal conductivity", "of": {"temperature_K": 300}, "method": {"name": "the phonons' Boltzmann equation with three-phonon, four-phonon and isotope scattering, and wave-like tunnelling between branches, on forces from r²SCAN", "program": "The DFT code, phono3py 4.13 and FourPhonon 1.3, with our own scripts for the force constants", "known_error": "In our tests near 300 K, some in PBEsol, crystals that were too anharmonic for this method or had imaginary modes came out at 0.3 to 4 times the measured value."}, "notes": ["The crystal is taken as perfectly ordered, and any mixing of its elements on one kind of site, as in a solid solution, would usually lower the conductivity, and greatly if their masses differ widely.", "Wavevectors q are in the reciprocal axes of the conventional cell.", "The remaining notes are on the crystal's structure and ground state.", "The gap in r²SCAN is typically 20 to 30% too narrow, by our tests."], "caution": "Some of these results are doubtful; see the notes after them.", "values": {"conductivity_W_per_m_K": null}, "structure": {"cell": {"a": 10.496, "b": 7.165, "c": 8.381, "beta": 113.53}, "sites": [["Ba", "4e", 0, 0.1023, 0.25], ["O", "8f", 0.0073, 0.2387, 0.9408], ["H", "8f", 0.073, 0.3136, 0.6306], ["H", "8f", 0.0869, 0.3154, 0.95], ["Br", "8f", 0.2172, 0.4758, 0.3519]], "relaxed_in": "r²SCAN", "starting_structure": "a calculated one from the Materials Project"}, "ground_state": {"method": "r²SCAN", "program": "dft", "energy_above_hull_meV_per_atom": 0, "magnetic_order": "none"}, "notes_on_the_results": {"notes": ["The conductivity isn't settled, since the calculation gives its phonons a mean width of 19.1% of their frequencies, counting none as over 100%, which is too wide for the method, whose limit is 8%. That width may be the method's error, since the crystal has stiff bonds, with phonons up to 3586 cm⁻¹, and where such bonds swing, as in a molecular ion, this method can overstate four-phonon scattering. Without four-phonon scattering, whose calculated rates are unsure once they are so high, the mean width would be 3.2%. The fitted force constants give no imaginary phonon.", "The solution itself came to 1.41 W/(m K), as a mean over directions. That and the figures below may be far off, and count as no values. In our tests, crystals that were too anharmonic mostly came out at 0.4 to 0.9 times their measured conductivities, but CuI at 4 times. The force constants were fitted to the forces in 78 randomly displaced supercells, with Born charges found by perturbation theory with r²SCAN.", "By direction, the solution came to 1.88 W/(m K) along a, 1.24 along b and 0.95 along c, and its principal values are 0.95, 1.24 and 2.05. The lowest lies along c.", "The heat capacity is 1.70 MJ/(m³ K). In displacements as large as classical thermal motion's, the cubic forces are 21% of the harmonic ones. The strongest bonds set that figure, which says little of a loosely held atom. Over all the modes, most of which carry little heat, the phonons' widths are on average 19.1% of their frequencies, and would be 3.2% without four-phonon scattering. Four-phonon collisions make 26% of the scattering of those that carry the heat.", "Half of the heat is carried by phonons below 34 cm⁻¹, and nine tenths below 70, in a spectrum that reaches 3586 and whose widest gap runs from 1629 to 3499. Half is carried by free paths of over 10 nm, in modes that hold 0.72% of the heat capacity. Half is carried by phonons that are faster than 1.8 km/s, and half by those that live longer than 5.6 ps. These medians follow whichever modes still carry the heat, so more scattering can raise them. Those figures are of the mean over directions. In the worst one, half of the heat is carried by modes that hold 0.72% of the heat capacity, and the carriers' velocities have a median component that way of 1.3 km/s, and their lifetimes a median of 4.7 ps. In the best, those are 0.40%, 1.4 km/s and 5.9 ps.", "By frequency, 17% of the heat is carried below 20 cm⁻¹, and from there, in steps of 10 cm⁻¹, the shares are 26, 20, 13, 9, 5, 4 and 2%, with 4% above 90. By branch, counted from the lowest at each wavevector, the first 6 carry 20, 30, 27, 4, 3 and 3%, and the other 48 together 12%.", "These are the 8 modes with the largest shares of the heat on this mesh of 350 wavevectors, each with its number of equivalent wavevectors, its frequency, speed and lifetime, and their joint share: branch 3 at q = (0, 1/7, 0), ×2, 21 cm⁻¹, 3.1 km/s, 32 ps, 6.5%; branch 3 at q = (1/5, 0, 0), ×2, 26 cm⁻¹, 3.6 km/s, 13 ps, 3.8%; branch 3 at q = (1/5, 1/7, 0), ×4, 35 cm⁻¹, 3.3 km/s, 6.1 ps, 2.5%; branch 3 at q = (0, 1/7, 1/5), ×4, 36 cm⁻¹, 3.0 km/s, 6.2 ps, 2.3%; branch 3 at q = (1/5, 1/7, −1/5), ×4, 37 cm⁻¹, 3.1 km/s, 5.5 ps, 2.2%; branch 2 at q = (0, 1/7, 1/5), ×4, 23 cm⁻¹, 2.2 km/s, 10 ps, 2.1%; branch 2 at q = (1/5, 1/7, 0), ×4, 17 cm⁻¹, 1.8 km/s, 16 ps, 2.1%; branch 1 at q = (1/5, 1/7, 0), ×4, 16 cm⁻¹, 1.9 km/s, 15 ps, 2.0%. The modes nearest Γ also stand for the longer waves that the mesh misses, so their shares, and those of the lowest frequencies, depend on the mesh. The four-phonon rates are sampled at random, so the lifetime and share of a mode that is scattered mostly that way can be far off.", "It would be 25% higher without four-phonon scattering, the same with one isotope of each element, and the same by relaxation times, which treat every collision as resisting the flow. Tunnelling between modes gives 56% of it, or 0.78 W/(m K), which is left out of the shares of the heat above. Our own correction for the longest sound waves, which phono3py's mesh samples poorly, gives 8% of the conductivity. In grains of 100 nm, whose walls scatter every phonon, it is 1.31 W/(m K), or 93% as much. That includes 0.79 W/(m K) of tunnelling, which was calculated again with the walls' scattering added to the modes' widths. Of the heat in those grains, tunnelling aside, half is carried below 36 cm⁻¹ and nine tenths below 74, and the lowest three branches carry 73%. With tunnelling, the conductivity within such a grain is 1.78 W/(m K) along a, 1.10 along b and 0.88 along c. Tunnelling isn't calculated again for the mean values without four-phonon scattering and with one isotope of each element, but is held at 0.78 W/(m K).", "By the fitted force constants, the lowest optical mode at Γ is 48 cm⁻¹, with 79% of its kinetic energy on Ba and 20% on Br; and the lowest mode of the waves that double the cell, at q = (0, 0, 1/2), is 36 cm⁻¹, with 56% of its kinetic energy on Ba and 38% on Br. Under 40 cm⁻¹ the fit can be off by tens of cm⁻¹, and can hide a weak instability. A mode can be low because its atoms are heavy, so these shares needn't show which atom is held most loosely.", "At 300 K its phonons are strongly damped. Heat then also shifts their frequencies, which is left out, and can change the value by a third or more. The widths and the four-phonon share may be too high, and the conductivity too low, since the crystal has stiff bonds, with phonons up to 3586 cm⁻¹, and where such bonds swing, as in a molecular ion, this method can overstate four-phonon scattering. Hydrogen's zero-point motion is large, and its effect on the force constants is left out. In our test, r²SCAN gave LiH 1.5 times its measured conductivity, and NaH 3 times a pressed pellet's.", "A separate calculation of its harmonic spectrum, by frozen waves, found no imaginary mode at its own wavevectors."]}, "run_times": {"this_property": ["Drawing of randomly displaced supercells: 2 s on 4 vCPUs (AMD EPYC).", "r²SCAN single point, 66 runs: from 6 s (90 atoms, 2 k-points) to 14 s (90 atoms, 4 k-points) on 16 vCPUs (AMD EPYC), summing to 10 min.", "r²SCAN single point, 16 runs: from 11 s (72 atoms, 2 k-points) to 17 s (54 atoms, 4 k-points) on 4 vCPUs (AMD EPYC), summing to 3.9 min.", "r²SCAN DFPT permittivity and Born charges with their ground state (18 atoms, 45 k-points, further k-points of its own for the field's response): 15 s on 16 vCPUs (AMD EPYC).", "phono3py and FourPhonon, phonon Boltzmann transport with three-phonon scattering and randomly sampled four-phonon processes, after a fit of force constants to given forces (18 atoms, 350 three-phonon q-points): 4.2 min on 16 vCPUs (AMD EPYC).", "Together these used 4.2 vCPU-hours."]}}